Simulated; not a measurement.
{"formula": "C16H30N2NiO10", "space_group": "P-1", "property": "relaxed structure and formation energy", "method": {"name": "r²SCAN+rVV10", "program": "dft", "known_error": "On molecular and organic crystals with hydrogen in our tests, none with a Hubbard U, it put 14 formation energies 0.1 eV per atom below their measured enthalpies, and made volumes 5% too small, on average. Its competing phases and elements may have used any of our builds. Put on one zero, their energies agreed within 0.13 meV per atom in nine of ten, but about one magnetic run in fifty ended in another state."}, "notes": ["The hull is built from a list of measured and predicted phases of these elements, in the same method. Most of those were relaxed by a learned potential and then loosely by DFT, which in a few left the potential's cell as it was.", "In our tests the cohesive energies of 22 transition metals missed by 0.4 eV per atom on average, and a compound carries its elements' errors in proportion.", "The formation energy leaves out zero-point energy, which matters with so much hydrogen.", "The cohesive energy is relative to free atoms, and not to free molecules.", "An organic compound can lie far above the hull and still keep, since its bonds change only over high barriers.", "The groups are judged by their atoms' distances, and leave out bonds to metals.", "A label such as H1 counts that element's sites, in the structure's order.", "The formation energy is relative to N₂ molecules, H₂ molecules, ferromagnetic fcc Ni, graphite and O₂ molecules.", "Our list of phases has no other structure of this formula, so none was compared.", "Without a U, the gap in r²SCAN+rVV10 of a compound with moments on an open d shell can be several times too narrow.", "r²SCAN+rVV10 can choose the wrong magnetic order, or give one to a crystal that really has none."], "caution": "Some of these results are doubtful; see the notes after them.", "values": {"formation_energy_eV_per_atom": -0.42, "energy_above_hull_meV_per_atom": 196, "cohesive_energy_eV_per_atom": 4.43, "band_gap_eV": 2.88, "gap_is_direct": false, "least_direct_gap_eV": 3.04, "density_g_per_cm3": 1.65, "volume_Å3_per_atom": 8.02, "magnetic_order": "ferromagnetic", "kind_of_order_is_decided_in_this_method": false, "net_moment_μB_per_formula_unit": 2.0, "covalent_groups_of_non_metals_per_formula_unit": {"C6H15NO3": 2, "C4O4": 1}, "dimensions_of_bonding": 0, "is_polar": false, "nearest_neighbours_Å": {"H–O": 0.98, "H–C": 1.09, "C–O": 1.25, "N–C": 1.48, "Ni–O": 2.06}, "neighbours": {"N": "3 C (2 at 1.48 and 1 at 1.49 Å) and 1 Ni at 2.08 Å", "H1, H2, H3, H6, H7, H8, H9, H11, H12, H13, H14 and H15": "1 C at 1.09 to 1.10 Å", "H4 and H5": "1 O at 1.00 to 1.01 Å, facing 1 O at 1.55 to 1.59 Å (O–H···O 166°)", "H10": "1 O at 0.98 Å, facing 1 O at 1.80 Å (O–H···O 167°)", "Ni": "4 O (2 at 2.06 and 2 at 2.07 Å) and 2 N at 2.08 Å [NiO₄N₂ octahedron, angles 82 to 98°]", "C1, C6 and C8": "2 H at 1.09 to 1.10 Å (107 to 109° apart), 1 O at 1.42 to 1.44 Å and 1 C at 1.51 to 1.53 Å (O–C–C 109 to 115°)", "C2 and C3": "1 O at 1.25 to 1.26 Å and 2 C at 1.46 to 1.47 Å", "C4, C5 and C7": "2 H at 1.09 to 1.10 Å (107 to 108° apart), 1 N at 1.48 to 1.49 Å and 1 C at 1.51 to 1.53 Å (N–C–C 109 to 117°)", "O1 and O4": "1 H at 1.00 to 1.01 Å, 1 C at 1.44 Å and 1 Ni at 2.06 to 2.07 Å (C–O–Ni 106 to 113°)", "O2 and O3": "1 C at 1.25 to 1.26 Å", "O5": "1 H at 0.98 Å and 1 C at 1.42 Å"}, "lowest_mixture_of_other_formulas": [{"formula": "H2O", "space_group": "R-3", "share_of_atoms": 0.407, "formation_energy_eV_per_atom": -1.067, "structure_is_from": "the Materials Project"}, {"formula": "C", "share_of_atoms": 0.254}, {"formula": "NH3·H2O", "space_group": "Pbca", "share_of_atoms": 0.237, "formation_energy_eV_per_atom": -0.675}, {"formula": "CH4", "space_group": "I-43m", "share_of_atoms": 0.085, "formation_energy_eV_per_atom": -0.258, "structure_is_from": "the Materials Project"}, {"formula": "Ni", "share_of_atoms": 0.017}], "energy_above_that_mixture_meV_per_atom": 196}, "structure": {"cell": {"a": 7.325, "b": 8.119, "c": 8.976, "alpha": 100.46, "beta": 113.4, "gamma": 95.77}, "sites": [["N", "2i", 0.2327, 0.9062, 0.165], ["H", "2i", 0.0732, 0.1243, 0.634], ["H", "2i", 0.1003, 0.2631, 0.8217], ["H", "2i", 0.1125, 0.6453, 0.0816], ["H", "2i", 0.1284, 0.9139, 0.7586], ["H", "2i", 0.1569, 0.3238, 0.2023], ["H", "2i", 0.2093, 0.7286, 0.9538], ["H", "2i", 0.2667, 0.8255, 0.3876], ["H", "2i", 0.2443, 0.0404, 0.3934], ["H", "2i", 0.4119, 0.2501, 0.3762], ["H", "2i", 0.3934, 0.6065, 0.3454], ["H", "2i", 0.4081, 0.5355, 0.0844], ["H", "2i", 0.4475, 0.0052, 0.0924], ["H", "2i", 0.4429, 0.2581, 0.8533], ["H", "2i", 0.5081, 0.2955, 0.2332], ["H", "2i", 0.4508, 0.9933, 0.6928], ["Ni", "1a", 0, 0, 0], ["C", "2i", 0.0377, 0.1338, 0.7421], ["C", "2i", 0.0655, 0.6281, 0.5542], ["C", "2i", 0.0716, 0.4971, 0.4209], ["C", "2i", 0.1889, 0.9106, 0.314], ["C", "2i", 0.2384, 0.7319, 0.0841], ["C", "2i", 0.3928, 0.2114, 0.247], ["C", "2i", 0.4184, 0.0279, 0.2038], ["C", "2i", 0.435, 0.6661, 0.1599], ["O", "2i", 0.1348, 0.0201, 0.8399], ["O", "2i", 0.1453, 0.7817, 0.6185], ["O", "2i", 0.1562, 0.4932, 0.3235], ["O", "2i", 0.1944, 0.2302, 0.1372], ["O", "2i", 0.5047, 0.6692, 0.332]], "relaxed_in": "r²SCAN+rVV10", "before_relaxation": {"source": "a measured one from the Crystallography Open Database", "space_group": "P-1", "cell": {"a": 7.506, "b": 8.577, "c": 8.916, "alpha": 102.55, "beta": 110.4, "gamma": 99.7}, "sites": [["N", "2i", 0.2203, 0.9201, 0.1603], ["H", "2i", 0.0811, 0.12, 0.6484], ["H", "2i", 0.1055, 0.2424, 0.8178], ["H", "2i", 0.1205, 0.6721, 0.0699], ["H", "2i", 0.123, 0.939, 0.769], ["H", "2i", 0.167, 0.297, 0.191], ["H", "2i", 0.2045, 0.7506, 0.958], ["H", "2i", 0.2264, 0.8372, 0.3587], ["H", "2i", 0.2299, 0.0255, 0.3916], ["H", "2i", 0.386, 0.2477, 0.3704], ["H", "2i", 0.388, 0.645, 0.324], ["H", "2i", 0.3991, 0.5913, 0.0772], ["H", "2i", 0.4413, 0.036, 0.1106], ["H", "2i", 0.4771, 0.2243, 0.8653], ["H", "2i", 0.4871, 0.3015, 0.2554], ["H", "2i", 0.4902, 0.9664, 0.7025], ["Ni", "1a", 0, 0, 0], ["C", "2i", 0.0494, 0.1287, 0.746], ["C", "2i", 0.0616, 0.627, 0.5509], ["C", "2i", 0.0674, 0.4974, 0.4171], ["C", "2i", 0.1719, 0.9173, 0.3084], ["C", "2i", 0.2286, 0.7545, 0.0731], ["C", "2i", 0.3806, 0.2213, 0.2572], ["C", "2i", 0.4044, 0.0486, 0.2057], ["C", "2i", 0.4171, 0.7024, 0.1449], ["O", "2i", 0.1317, 0.0198, 0.835], ["O", "2i", 0.1371, 0.7791, 0.611], ["O", "2i", 0.1483, 0.4942, 0.3154], ["O", "2i", 0.195, 0.2296, 0.1437], ["O", "2i", 0.4764, 0.704, 0.314]]}}, "measured": ["The calculation began from the structure of COD 2203208 (Acta Crystallographica E, 2004, doi:10.1107/S1600536804001503)."], "notes_on_the_results": {"notes": ["DFT reaches this structure both by itself and after a learned potential has taken the relaxation's first steps. No distortion of lower symmetry was looked for, except any that an order of spins or orbitals brings, so the crystal may be unstable against one.", "Its volume ends 7% smaller than in the measured structure from which it began. The calculation leaves out thermal and zero-point expansion.", "The strongest bonds, judged by their lengths, form separate NiC₁₂O₆N₂H₃₀ and C₄O₄ groups, and the shortest contact between those is H–O at 1.55 Å. Between atoms other than H it is O–O at 2.54 Å.", "The magnetic order is undecided, since the lowest states are too close to rank with confidence. The spins lie 7.3 Å or more apart and hardly couple, so they would be paramagnetic at all but the lowest temperatures.", "The band gap runs from the top of the valence bands at a point near k = (−0.38, 0.38, 0.46) in the majority spin to the bottom of the conduction bands at the zone-boundary point k = (0, 0.5, −0.5) in the other. The least direct gap within one spin lies at the zone-boundary point k = (0, 0, 0.5). Here k is in the reciprocal axes of the conventional cell."]}, "run_times": {"relaxation_and_ground_state": ["The learned potential PET-OMat, first guess at the structure, which DFT may not use (59 atoms): 52 s on 4 vCPUs (AMD EPYC).", "r²SCAN+rVV10 single point, 25 runs: from 8 s (59 atoms, 18 k-points, light settings) to 37 s (59 atoms, 96 k-points, spin-polarised) on 16 vCPUs (AMD EPYC), summing to 6.5 min.", "r²SCAN+rVV10 relaxation, 10 runs (spin-polarised): from 13 s (59 atoms, 18 k-points, 2 steps) to 90 s (118 atoms, 12 k-points, 18 steps) on 16 vCPUs (AMD EPYC), summing to 8.1 min.", "r²SCAN+rVV10 single point with band energies, 2 runs (59 atoms, 96 k-points, spin-polarised): 48 s (bands at 61 k-points) and 52 s (bands at 86 k-points) on 16 vCPUs (AMD EPYC).", "Together these used 4.4 vCPU-hours."]}}